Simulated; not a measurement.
{"property": "adsorption energy", "adsorbate": "NiCp2", "adsorbate_name": "bis(cyclopentadienyl)nickel", "adsorbate_formula": "C10H10Ni", "surface": "Ru(0001), with a quarter layer of O in hcp hollows (2×2)", "series": ["Adsorption of the compounds MCp2 on Ru(0001), with a quarter layer of O in hcp hollows (2×2), changing the central atom M", "Adsorption of NiCp2 on the metals, nitrides and oxides that meet in selective deposition, changing the surface", "Adsorption of NiCp2 on Ru(0001), changing how the surface is ended"], "definition": "The energy of the slab with one adsorbate, less those of the relaxed clean slab and the free adsorbate, so that a negative one means binding. It has no zero-point, thermal or spin–orbit term.", "method": "Plane-wave PAW DFT, with a dipole correction and Gaussian smearing of 0.2 eV, extrapolated to none. r²SCAN+rVV10 relaxed the slabs at a cutoff of 570 eV with a shifted 2×2 mesh, and their energies are single points with a shifted 3×3 mesh. rev-vdW-DF2 and vdW-DF2 each relaxed the lowest structure and its references again, with no search of its own (so a looser form may be lower in it) and with the slab scaled to its own lattice, at 510 eV (570 for vdW-DF2). The free adsorbate is in a box, at Γ with 0.01 eV of smearing, relaxed from a conformer that the learned potential OrbMol chose. The DFT code's cutoffs are the middle of a smooth edge, and its single points have its search for lower electronic states. The slab's runs have no spin, and that with the adsorbate was tested for a magnetic state.", "slab": "The slab was cut from the bulk crystal, with 4 atomic layers. The lowest 2 are held at the bulk's places. Its cell has 64 Ru and 4 O, and one adsorbate on one side, which is 0.99 per nm².", "search": "The learned potential PET-MAD with D3 and another learned potential proposed poses from 240 starts and 48 further moves. DFT took a few steps in 14 trials, and went on to relax 5. The search was for the whole molecule, and didn't look for its reactions, whose products may lie much lower. A further search with PET-MAD, from 80 more starts, let the molecule's ligands slip on its metal, and DFT's trials include its best whole poses. Starts were put in contact, so a barrier may lie between the gas and a structure here.", "known_errors": "This sort of face wasn't checked against measurements. On others r²SCAN+rVV10 mostly bound small adsorbates too strongly, with mean errors of 23% for atoms, radicals and CO on bare metals, 31% for other molecules there and 41% on bare conducting compounds. Against the RPA on its own structures, on Cu, Ru, Mo and TiN, r²SCAN+rVV10 bound molecules more strongly by 0.42 eV on average (44%, in 38 cases), and atoms and radicals by 0.45 eV (12%, in 17). rev-vdW-DF2 did so by 21% and 13%. In 70 random cases, two searches that were at least as thorough as this one differed by over 0.05 eV in five (by up to 1.2 eV, or about 50%), and in a sixth only one of them found a minimum with the molecule whole. So a lower structure is missed in a few per cent or more. In 25 cases, 1.3 to 2 times the area moved the energy by 0.02 eV on average (1%), and 0.19 at most. On ten metallic faces two more held layers moved CO's and O's energies by 0.06 eV on average (2%), and by 0.13 at most.", "notes": ["A ligand has slipped or loosened, so that 4 of the molecule's 10 Ni–C bonds are still near a normal length."], "doubts": ["Some of these results are doubtful; see the notes after them."], "adsorption_energy_eV": {"r²SCAN+rVV10": -1.69, "rev-vdW-DF2": -1.89, "vdW-DF2": -1.25}, "agreement": "The 3 functionals agree on the sign. They span 0.64 eV, or 38% of r²SCAN+rVV10's value.", "in_r²SCAN+rVV10": {"geometry": {"about": "A bond here is a distance within 0.4 Å of the sum of two covalent radii, or 0.3 Å with H.", "binding": "Its Ni is bonded to 3 Ru of the surface; 2 of its C are each bonded to 1 Ru of the surface. Within the adsorbate 6 Ni–C bonds opened.", "bonds_to_the_surface": {"adsorbate Ni (which had bonds to 10 C) to surface Ru (which had 1 O among its neighbours)": {"ang": [2.44, 2.54, 2.6], "bond_index_ICOBI": [0.36, 0.34, 0.3]}, "adsorbate C (which had bonds to 2 C, 1 H and 1 Ni) to surface Ru": {"ang": [2.24, 2.28], "bond_index_ICOBI": [0.45, 0.39]}}, "height_of_its_lowest_Ni_over_the_outermost_O_ang": 0.95, "its_most_changed_bonds_free_and_adsorbed_ang": {"Ni–C": [[2.168, 3.833], [2.168, 3.664], [2.168, 3.39], [2.168, 3.261]], "C–C": [[1.421, 1.488], [1.421, 1.371], [1.421, 1.383], [1.421, 1.458]], "C–H": [[1.079, 1.091], [1.079, 1.087], [1.079, 1.084], [1.079, 1.083]]}, "largest_move_in_the_slab_but_for_H_ang": {"O": 0.09}, "shortest_distance_to_its_periodic_images_ang": 2.04}, "parts_of_the_energy_eV": {"straining_the_slab": 0.2, "straining_the_adsorbate": 4.54, "between_its_periodic_images_without_the_slab": -0.01, "joining_the_two_in_those_shapes": -6.42}, "rVV10's_term_within_the_whole_eV": -1.12, "bader_charges_e": {"net_on_the_adsorbate's_atoms": -0.14, "at_its_closest_bonds_before_and_after": {"adsorbate Ni (which had bonds to 10 C)": [0.83, 0.38], "surface Ru (which had 1 O among its neighbours)": [0.24, 0.25], "adsorbate C (which had bonds to 2 C, 1 H and 1 Ni)": [-0.12, -0.16], "surface Ru": [-0.01, 0.12]}}, "dipole_of_the_free_adsorbate_debye": 0.0, "work_function_clean_and_covered_eV": [5.29, 4.35], "d_band_centre_of_the_clean_site_from_the_fermi_level_eV": {"Ru": -1.81}, "moments_muB": {"free_adsorbate": 2.0, "clean_slab": 0.0, "slab_with_the_adsorbate": 0.0, "of_which_on_the_adsorbate_by_hirshfeld": 0.0}, "other_relaxed_structures": [{"binding": "2 of its C are each bonded to 1 Ru of the surface; its Ni is bonded to 1 O of the surface; 1 of its H is bonded to 1 Ru of the surface. Within the adsorbate 3 Ni–C bonds opened.", "closest_bonds": ["adsorbate C (which had bonds to 2 C, 1 H and 1 Ni) to surface Ru, 2.22 Å", "adsorbate Ni (which had bonds to 10 C) to surface O (which had bonds to 3 Ru), 1.97 Å"], "moment_muB": 1.12, "energy_from_the_same_zero_eV": -1.54}, {"binding": "1 of its C is bonded to 1 Ru of the surface.", "closest_bonds": ["adsorbate C (which had bonds to 2 C, 1 H and 1 Ni) to surface Ru, 2.24 Å"], "energy_from_the_same_zero_eV": -1.28}], "structure": {"about": "In Å, from the slab's nearest atom, with z along the outward normal.", "cell_ang": [[10.788, 0.0, 0.0], [-5.394, 9.343, 0.0], [0.0, 0.0, 28.0]], "adsorbate": ["Ni -2.85 -1.82 0.94", "C -1.64 -2.78 2.65", "C -1.21 -4.14 2.55", "C -0.16 -4.21 1.68", "C 0.07 -2.90 1.08", "C -0.90 -2.00 1.75", "H -2.26 -2.40 3.45", "H -1.64 -4.97 3.11", "H 0.43 -5.09 1.48", "H 1.10 -2.54 1.11", "H -0.71 -0.94 1.86", "C -4.43 -3.00 1.80", "C -5.69 -3.33 1.13", "C -6.61 -2.28 1.51", "C -5.93 -1.32 2.25", "C -4.60 -1.76 2.45", "H -3.71 -3.77 2.02", "H -6.02 -4.37 1.17", "H -7.68 -2.30 1.36", "H -6.34 -0.38 2.60", "H -3.91 -1.27 3.12"], "nearest_atoms_of_the_slab": ["O 0.00 0.00 0.00", "Ru -0.07 -3.15 -1.14", "Ru -5.48 -3.17 -1.13", "Ru -2.77 -3.11 -1.13", "O -2.78 -4.79 0.00", "O -8.16 -4.73 0.00", "Ru -4.02 -0.87 -1.10", "Ru -1.50 -0.87 -1.08", "O -5.45 0.03 -0.01", "Ru -8.17 -3.09 -1.16", "Ru -6.74 -5.57 -1.14", "Ru 1.21 -5.55 -1.15", "Ru 1.37 -0.86 -1.15", "Ru -6.89 -0.86 -1.10", "Ru -4.20 -5.56 -1.14", "Ru -1.34 -5.56 -1.13", "Ru -0.06 -7.73 -1.15"]}}, "as_the_other_functionals_relaxed_it": {"rev-vdW-DF2": {"lattice_longer_by_percent": 0.5, "bond_from_its_Ni_to_Ru_ang": 2.46}, "vdW-DF2": {"lattice_longer_by_percent": 3.6, "bond_from_its_Ni_to_Ru_ang": 2.51}}, "orbital_levels_from_the_vacuum_eV": {"about": "An empty level within 1.2 eV of the vacuum is left out.", "r²SCAN+rVV10": {"free_adsorbate": {"highest_filled": -4.05, "lowest_empty": -2.15}}}, "notes_on_the_results": {"doubts": ["It counts as whole, but has 6 Ni–C bonds stretched by over 18%, and so has gone part of the way to a reaction."]}, "runs_below": "They are those on the slab with its adsorbate, and any that ran out of memory. The references' had like inputs, and are left out with their warnings. The first steps were stopped after six on purpose, which the DFT code can call a failure.", "run_times": ["relaxations with a learned potential, and not DFT (89 atoms): 46 s on one shared H100.", "search for poses with the learned potential PET-MAD-S 1.6.0 and D3, 2 runs (89 atoms): 965 to 1,185 s each on 16 vCPUs (AMD EPYC, Intel Xeon).", "r²SCAN+rVV10 first steps from several poses in the DFT code, 4 runs (89 atoms): 2,281 to 4,141 s each on 8 vCPUs (Intel Xeon).", "r²SCAN+rVV10 relaxation, 5 runs (89 atoms): 740 to 3,313 s each on 8 vCPUs (AMD EPYC, Intel Xeon).", "run in the DFT code that needed more memory: 2,874 s on 8 vCPUs (Intel Xeon).", "r²SCAN+rVV10 relaxation (89 atoms): 3,197 s on 16 vCPUs (Intel Xeon).", "r²SCAN+rVV10 single point, 2 runs (89 atoms): 939 to 2,249 s each on 16 vCPUs (AMD EPYC, Intel Xeon).", "r²SCAN+rVV10 single point (89 atoms): 806 s on 8 vCPUs (Intel Xeon).", "rev-vdW-DF2 relaxation (89 atoms): 443 s on 8 vCPUs (Intel Xeon).", "rev-vdW-DF2 single point (89 atoms): 381 s on 8 vCPUs (Intel Xeon).", "vdW-DF2 relaxation (89 atoms): 920 s on 8 vCPUs (AMD EPYC).", "vdW-DF2 single point (89 atoms): 149 s on 8 vCPUs (Intel Xeon)."]}